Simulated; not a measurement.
{"formula": "Gd5Fe2B6", "space_group": "R-3m", "property": "surface energy and work function", "of": {"face": "(0 0 0 1)", "terminations": ["2 Gd, with Fe at 0.87 Å beneath it as cut", "Gd, with 2 Gd at 2.00 Å beneath it as cut"]}, "method": {"name": "r²SCAN on a slab", "program": "dft", "known_error": "In our r²SCAN tests on four faces of Fe and Ni, work functions were 0.25 to 1.0 eV too low, and Fe's mean surface energy matched measurement; other magnets' are untested."}, "notes": ["The slab was started in the crystal's magnetic order, and no other was tried at the face.", "The surface stress is rough: in our test on one face of a metal, it went from 0.8 to 1.9 N/m with the mesh and the thickness.", "The moments are sizes, for each element's outermost atoms, however deep those lie. Each is within a sphere whose radius is about 0.4 of its atom's shortest bond, so a change in that bond at the face changes the value by that alone.", "The cut breaks 23.6 Gd–Gd (3.71 Å) and 3.9 Gd–Fe (2.87 Å) bonds per nm², for the two new faces together.", "The slab's two sides differ, so its energy and stress are their means, and any pair of numbers is in the order of the terminations.", "The slab is bare and stoichiometric. A learned potential (PET-OMat, with Tb for Gd) chose its cut and starting positions, from which r²SCAN relaxed it, with its middle held. A reconstruction may have been missed, and no other thickness was tried.", "The remaining notes are on the crystal's structure and ground state.", "r²SCAN can give a metal moments that are too large, or that the real one lacks, and can choose the wrong order."], "values": {"mean_surface_energy_J_per_m2": 0.85, "work_function_eV": [3.39, 2.86], "mean_tensile_surface_stress_averaged_over_directions_N_per_m": 1.2, "outer_atoms_move_out_from_slab_middle_A": [{"Gd": -0.06}, {"Gd": -0.19}], "moment_within_spheres_of_topmost_atoms_μB": [{"Gd": 7.14, "Fe": 2.13}, {"Gd": 7.35, "Fe": 1.37}], "their_moment_within_spheres_in_the_crystal_μB": [{"Gd": 7.15, "Fe": 1.71}, {"Gd": 7.36, "Fe": 1.71}]}, "structure": {"cell": {"a": 5.421, "c": 23.984}, "sites": [["Gd", "3a", 0, 0, 0], ["Gd", "6c", 0, 0, 0.2501], ["Gd", "6c", 0, 0, 0.4165], ["Fe", "6c", 0, 0, 0.1196], ["B", "18g", 0.333, 0, 0.5]], "relaxed_in": "r²SCAN", "starting_structure": "a calculated one from the Open Quantum Materials Database", "slab": {"atoms": 26, "thickness_A": 16.0, "surface_cell": {"a": 5.42, "b": 5.42, "gamma": 120.0}}}, "ground_state": {"method": "r²SCAN", "program": "dft", "energy_above_hull_meV_per_atom": 0, "magnetic_order": "ferrimagnetic"}, "notes_on_the_results": {"notes": ["Another cut of this face gives 0.93 J/m²."]}, "run_times": {"this_property": ["The learned potential PET-OMat, first guess at the structure, which DFT may not use (13 atoms): 9 s on 4 vCPUs (AMD EPYC).", "The learned potential PET-OMat, screening and relaxations of candidate slabs, 3 runs (at most 96 atoms): from 78 s (1 face) to 5.8 min (14 faces) on 16 vCPUs (AMD EPYC), summing to 8.5 min.", "r²SCAN relaxation in a fixed cell, 5 runs (spin-polarised, cell with vacuum): from 88 s (26 atoms, 49 k-points, 5 steps) to 14 min (78 atoms, 20 k-points, 7 steps) on 16 vCPUs, summing to 38 min.", "r²SCAN relaxation in a fixed cell (78 atoms, 20 k-points, spin-polarised, cell with vacuum, 11 steps): 30 min on 32 vCPUs (Intel Xeon).", "r²SCAN single point, 12 runs (spin-polarised): from 64 s (13 atoms, 900 k-points) to 26 min (78 atoms, 35 k-points, cell with vacuum) on 16 vCPUs, summing to 1.7 h.", "Together these used 55 vCPU-hours.", "These runs were for 6 cuts of its faces together."]}}